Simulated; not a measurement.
{"formula": "BaSr2F6", "space_group": "I4/mmm", "property": "point defect", "of": {"defect": "F vacancy", "site": ["F", "4d", 0, 0.5, 0.25]}, "method": {"name": "DD-RSH-CAM supercell at one k-point, with the atoms held where r²SCAN left them after a search in PBEsol, and corrected for its size", "program": "VASP 6.6.1, with our DFT code for the band gap and the permittivities, and pydefect 0.10.1 for the correction", "known_error": "Seven anion vacancies' levels were 0.2 eV from measured ones on average."}, "notes": ["Charges from +1 to −1 were calculated, in a supercell of 81 atoms whose images lie 12.5 Å apart. There, at one mean-value k-point, away from Γ, VASP relaxed seven defect structures with PBEsol, and then, with r²SCAN, the best at each charge that the defect held. A relaxation stops, often at its first step in the second functional, once it is predicted to gain under 4 meV more in the first or 8 meV in the second, and that gain is counted. One that runs out of steps may have up to 50 meV left. The size correction (after Kumagai and Oba) uses a static permittivity of 7.1. Of two sites it is on the one that is lowest at a charge of +1, by 0.00 eV in PBEsol. Its other charges were started only there, and on another site its levels may differ.", "The remaining notes are on the crystal's structure and ground state.", "The gap of a halide in r²SCAN is typically 25 to 35% too narrow, by our tests."], "caution": "Some of these results are doubtful; see the notes after them.", "structure": {"cell": {"a": 4.177, "c": 17.895}, "sites": [["Ba", "2a", 0, 0, 0], ["Sr", "4e", 0, 0, 0.3295], ["F", "4d", 0, 0.5, 0.25], ["F", "8g", 0, 0.5, 0.0904]], "relaxed_in": "r²SCAN", "starting_structure": "a calculated one from the Alexandria database"}, "values": {"host_band_gap_eV": 12.49, "stable_charges": [1, 0, -1], "further_charges_may_be_stable": true, "transition_levels": [{"charges": "+1/0", "above_valence_band_eV": 10.01, "below_conduction_band_eV": 2.48}, {"charges": "0/-1", "above_valence_band_eV": 11.36, "below_conduction_band_eV": 1.12}]}, "ground_state": {"method": "r²SCAN", "program": "our DFT code", "energy_above_hull_meV_per_atom": 14, "magnetic_order": "none"}, "notes_on_the_results": {"notes": ["VASP then ran DD-RSH-CAM on three of the defect's structures and on the perfect cell, with the atoms held. Those are the states that were stable in r²SCAN or might become so, and the hybrid hasn't tested any other charge. The valence-band top is the perfect cell's highest level, moved by r²SCAN's step from its k-point to the true top, and the gap of 12.5 eV is DD-RSH-CAM's by our DFT code. DD-RSH-CAM's share of exact exchange falls from 100% at short range to 45% at long range, which is the inverse of the crystal's electronic permittivity, and is half way between at 0.3 Å.", "As the Fermi level rises through the gap, the defect's charge seems to go from +1 to 0, then −1. (+1/0) lies 10.01 eV above the valence-band top and 2.48 eV below the conduction-band bottom. (0/−1) lies 11.36 eV above the valence-band top and 1.12 eV below the conduction-band bottom.", "Counting from the valence-band top, the study from r²SCAN's energies, in HSE06's gap of 8.7 eV, has (+1/0) at 7.04 eV; (0/−1) at 8.38 eV. That puts (+1/0) 1.62 eV and (0/−1) 0.28 eV below HSE06's conduction-band bottom.", "At a charge of +1, its 4 nearest Sr (at first 2.53 Å away) move about 0.15 Å outwards, and its 6 nearest F (at first 2.86 to 2.95 Å away) move about 0.2 Å inwards. At a charge of 0, with one unpaired electron and 72% of the atoms' spin on four Sr, its 4 nearest Sr (at first 2.53 Å away) move by under 0.05 Å on average, and its 6 nearest F (at first 2.86 to 2.95 Å away) move by under 0.05 Å on average. At a charge of −1, its 4 nearest Sr (at first 2.53 Å away) move by under 0.05 Å on average, and its 6 nearest F (at first 2.86 to 2.95 Å away) move about 0.1 Å outwards.", "The study in r²SCAN has these doubts, which the hybrid hasn't tested. A separate search, for the crystal's doping limits, found this defect lower, with a formation energy at the valence-band top of 8.81 eV at a charge of −1 and 17.41 eV at −2, though perhaps on another site. So a stable charge or a level may be missing or wrong here.", "In the study in r²SCAN, the last electron at a charge of −1 is bound hardly more deeply, if at all, than one that traps itself in the perfect crystal, which gains perhaps 0.64 eV with its self-interaction avoided. So it may belong or pass to the host, and that charge may not be stable. In our tests on seven alkali halides, DD-RSH-CAM's gap was within 0.45 eV of the measured one in five, and 0.8 and 1.3 eV too wide in the two fluorides. So this gap may be too wide, and levels may lie nearer one edge or both than is given."]}, "run_times": {"this_property": ["Our DFT code, r²SCAN DFPT permittivity and Born charges with their ground state (9 atoms, 64 k-points, further k-points of its own for the field's response): 15 s on 4 vCPUs (AMD EPYC).", "Our DFT code, RPA@r²SCAN dielectric matrix at one q-point with its ground state (9 atoms, 9 k-points, 651 empty bands, 150 eV screening cutoff): 9 s on 16 vCPUs (AMD EPYC).", "Our DFT code, DD-RSH-CAM single point (9 atoms, 75 k-points): 23 s on 16 vCPUs (Intel Xeon).", "Our DFT code, DD-RSH-CAM's screened stand-in single point with band energies (9 atoms, 75 k-points, bands at 4 k-points): 43 s on 16 vCPUs (Intel Xeon).", "Our DFT code, r²SCAN single point (9 atoms, 64 k-points): 6 s on 4 vCPUs (AMD EPYC).", "Our DFT code, HSE06 single point with band energies (9 atoms, 75 k-points, bands at 4 k-points): 39 s on 16 vCPUs (AMD EPYC).", "Our DFT code, r²SCAN single point with band energies (9 atoms, 147 k-points, bands at 4 k-points): 7 s on 4 vCPUs (AMD EPYC).", "Our DFT code, r²SCAN DFPT Γ-point phonons, permittivity and Born charges with their ground state (9 atoms, 64 k-points, further k-points of its own for the field's response): 15 s on 16 vCPUs (AMD EPYC).", "pydefect, finite-size charge corrections, 8 runs: 2 to 4 s each on 4 vCPUs, summing to 22 s.", "Its runs, timed or not, include those on the perfect crystal, and the semilocal search for the defect's structures."]}}